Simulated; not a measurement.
{"formula": "Na2CeS3", "space_group": "C2/m", "property": "spin–orbit splittings at the band edges", "method": {"name": "r²SCAN with spin–orbit coupling", "program": "dft", "known_error": "In our tests on 11 semiconductors with no atom heavier than tellurium, r²SCAN's split-off energies were typically 5% under the measured ones (in Carrier and Wei, arXiv:cond-mat/0403409), while its gaps are usually too narrow, and its spin splittings have had only one test against measurement (Sakano et al., arXiv:1205.3005)."}, "notes": ["The bands, and so the gap, were made self-consistent with spin–orbit coupling, with no atom moved.", "The crystal has an inversion, which with time reversal keeps every level twofold, so no band's spins are split.", "Coordinates of k are in the reciprocal axes of the conventional cell.", "The remaining notes are on the crystal's structure and ground state.", "r²SCAN leaves the 4f electron of trivalent Ce at the Fermi level, which can make an insulator a metal. A partly filled 4f shell has several states in r²SCAN, and a calculation can end in one that is up to 0.1 eV per atom above the lowest.", "The gap in r²SCAN is typically 20 to 30% too narrow, by our tests."], "caution": "The crystal's structure or ground state is in some doubt; see the notes after the results.", "values": {"r²SCAN_gap_without_the_coupling_eV": 1.52, "r²SCAN_gap_with_the_coupling_eV": 1.44, "valence_top_at": "near k = (0.31, 0.42, −0.25)", "conduction_bottom_at": "near k = (0.06, 0.17, −0.5)", "valence_spin_splitting_meV": 0, "valence_spin_splitting_coefficient_α_eV_Å": 0, "conduction_spin_splitting_meV": 0, "conduction_spin_splitting_coefficient_α_eV_Å": 0}, "structure": {"cell": {"a": 7.043, "b": 12.189, "c": 6.96, "beta": 109.84}, "sites": [["Na", "2a", 0, 0, 0], ["Na", "2d", 0, 0.5, 0.5], ["Na", "4g", 0, 0.3399, 0], ["Ce", "4h", 0, 0.1673, 0.5], ["S", "4i", 0.2239, 0, 0.7322], ["S", "8j", 0.2454, 0.1772, 0.2699]], "relaxed_in": "r²SCAN", "starting_structure": "a calculated one, made by putting other elements into a structure from the Materials Project or the Crystallography Open Database and relaxing it with the learned potential PET-OMat"}, "ground_state": {"method": "r²SCAN", "program": "dft", "energy_above_hull_meV_per_atom": 0, "magnetic_order": "none"}, "notes_on_the_results": {"notes": ["Without the coupling, neither edge is a threefold level that lies clear of the other bands, so no split-off energy is given.", "The remaining notes are on the crystal's structure and ground state.", "Its Ce comes out tetravalent, with no moment, which is doubtful in a compound without N, O, F or Cl: in our tests Ce was trivalent in all 30 such compounds that had a gap and a measured structure, though most of their formulas ask for that. So the real crystal, if it exists, may have moments on Ce, and then a narrower gap or none, whatever the method's usual error."]}, "run_times": {"this_property": ["r²SCAN+SOC single point with band energies (12 atoms, 36 k-points, with a search for the band edges over many further k-points): 8 s on 16 vCPUs (AMD EPYC)."]}}